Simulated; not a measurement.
{"formula": "Zr2Ru3Al", "space_group": "P4/mmm", "property": "Bader charges", "method": {"name": "r²SCAN, with Bader's analysis of the density", "program": "our DFT code", "known_error": "In our tests on over 100 crystals, our DFT code's and VASP's mean charges of an element differed by 0.01 e in the median, and by about 0.3 e at most, in perchlorates, where our DFT code's match a calculation with all the electrons."}, "notes": ["Sites are numbered by element in the order of the structure's list, and are given only where an element's atoms differ by 0.05 e or more.", "A Bader charge is not an oxidation state: in a salt it's usually smaller, and in an alloy it also counts how the atoms share the space.", "Our own script averages the atoms' charges, and gives any maximum of the density on a bond between two like atoms of a non-metal or metalloid to those atoms.", "Electrons between the atoms, as in an electride, count as an atom's unless the density has a maximum there."], "values": {"mean_charges_e": {"Zr": 1.56, "Ru": -1.6, "Al": 1.69}, "charges_of_unlike_sites_e": {"Ru1": -1.49, "Ru2": -1.66}, "mean_basin_volumes_Å3": {"Zr": 12.6, "Ru": 21.3, "Al": 7.0}}, "structure": {"cell": {"a": 3.196, "c": 9.404}, "sites": [["Zr", "2g", 0, 0, 0.1777], ["Ru", "1c", 0.5, 0.5, 0], ["Ru", "2h", 0.5, 0.5, 0.3464], ["Al", "1b", 0, 0, 0.5]], "relaxed_in": "r²SCAN", "starting_structure": "a calculated one from the Alexandria database"}, "ground_state": {"method": "r²SCAN", "program": "our DFT code", "energy_above_hull_meV_per_atom": 26, "magnetic_order": "none"}, "run_times": {"this_property": ["Our DFT code, r²SCAN single point with Bader charges (6 atoms, 968 k-points): 17 s on 4 vCPUs (AMD EPYC)."]}}